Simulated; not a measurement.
{"formula": "PbBi4Te7", "space_group": "P-3m1", "property": "effective masses", "method": {"name": "r²SCAN+rVV10 without spin–orbit coupling or phonons, as the bare bands' conductivity masses, averaged over each edge's carriers at 300 K", "program": "The DFT code and BoltzTraP2 26.3.1", "known_error": "In our tests on two lead chalcogenides, of whose gaps spin–orbit coupling takes much, masses without it were about four times the measured ones or more."}, "notes": ["A carrier's mass is the harmonic mean over directions.", "The distance to the next band is the least at one k-point, among the states within 0.1 eV of the edge.", "The remaining notes are on the crystal's structure and ground state.", "The ground state's two gaps alone don't show whether spin–orbit coupling has inverted the bands.", "Without spin–orbit coupling, the gap in r²SCAN+rVV10 of a compound of Pb, Bi or Po can be far wider than the real one, as it is in PbTe and Bi₂Te₃.", "With spin–orbit coupling a gap in r²SCAN+rVV10 is usually too narrow, unless the bands are inverted, so it needn't be nearer the real one than the gap without."], "caution": "Some of these results are doubtful; see the notes after them.", "values": {"electron_mass_mₑ": 0.26, "electron_masses_by_direction_mₑ": {"in the ab plane": 0.18, "along c": 2.9}, "electron_density_of_states_mass_mₑ": 0.29, "effective_density_of_conduction_states_at_300_K_per_cm3": 3.9e+18, "conduction_bottom_at": "A", "distance_to_the_next_conduction_band_eV": 0.18, "hole_mass_mₑ": 0.28, "hole_masses_by_direction_mₑ": {"in the ab plane": 0.2, "along c": 1.2}, "hole_density_of_states_mass_mₑ": 0.29, "effective_density_of_valence_states_at_300_K_per_cm3": 4e+18, "valence_top_at": "A", "distance_to_the_next_valence_band_eV": 0.03}, "measured": ["Measured: electron mass 0.29 m_e (298 K, effective carrier mass, strongly degenerate n-type, plasma-edge reflectivity).", "Measured: electron mass 0.29 m_e (strongly degenerate n-type, plasma edge reflectivity).", "Measured: electron mass 0.29 m_e (effective carrier mass, strongly degenerate n-type, plasma edge reflectivity)."], "structure": {"cell": {"a": 4.423, "c": 24.685}, "sites": [["Pb", "1a", 0, 0, 0], ["Bi", "2d", "1/3", "2/3", 0.1616], ["Bi", "2d", "1/3", "2/3", 0.4179], ["Te", "1b", 0, 0, 0.5], ["Te", "2c", 0, 0, 0.2299], ["Te", "2d", "1/3", "2/3", 0.651], ["Te", "2d", "1/3", "2/3", 0.9207]], "relaxed_in": "r²SCAN+rVV10", "starting_structure": "a calculated one from the Materials Project"}, "ground_state": {"method": "r²SCAN+rVV10", "program": "dft", "energy_above_hull_meV_per_atom": 1, "magnetic_order": "none"}, "notes_on_the_results": {"notes": ["Spin–orbit coupling, which is left out, takes much of HSE06's gap, so the real masses may be far from these, and even several times lighter.", "Spin–orbit coupling may invert these bands, which would make these masses false.", "With spin–orbit coupling the conduction bottom is at Γ, so the electrons' masses may differ from these.", "With spin–orbit coupling the valence top is at Γ, so the holes' masses may differ from these."]}, "run_times": {"this_property": ["r²SCAN+rVV10 single point with band energies, 6 runs (12 atoms, 98 k-points): from 11 s (bands at 27 k-points) to 35 s (bands at 320 k-points) on 16 vCPUs (AMD EPYC), summing to 2.3 min.", "BoltzTraP2, band interpolation and Boltzmann transport (12 atoms, 7 bands, 522 irreducible k-points): 19 s on 4 vCPUs (AMD EPYC).", "Together these used 38 vCPU-minutes."]}}